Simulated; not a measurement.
{"material": "amorphous Hf₉₁Sc₉ oxynitride with 7% N", "family": "amorphous high-κ oxides", "design": {"base": "Hf", "second": "Sc", "second_percent": 9, "third": null, "third_percent": 0, "fourth": null, "fourth_percent": 0, "nitrogen": 7}, "nominal_atomic_percent": {"Hf": 31.5, "N": 4.58, "O": 60.81, "Sc": 3.12}, "method": "One cell of this glass, which learned potentials quenched from the melt and DFT then relaxed. One cell's values scatter about the glass's. Springs kept the hot anions from pairing. So fast a quench leaves more disorder than a real glass has, and the composition may really crystallise or unmix. VASP then calculated the cells in r²SCAN+rVV10 at one k-point, without spin. A cell counts as relaxed if no force is over 0.15 eV/Å. A learned potential proposes how the ions follow a strain or a field, and directions in which it slides are pinned. That can leave one cell's modulus a fifth too high. The moduli are Voigt's averages, an upper bound. Neighbours are counted within 1.32 times the cation's usual distance to its three nearest anions, and their means are over the cations. The mean bond length averages each kind of bond's median. The formation energy is from the elements' crystals and molecules, whose runs had their own cutoff and k-meshes, with no correction. The electrons' responses are plain r²SCAN's. The spectrum is of independent electrons on a finer mesh, with the empty bands raised by HSE06's shift. Tauc's line is fitted where α is 30,000 to 200,000 per cm, and no gap is given where it ends well below the cells' lowest transitions. The index is at 633 nm, from ε∞ in a finite field, with that spectrum's dispersion.", "check_against_measurements": {"summary": "Against measurements on dense films and bulk glasses of oxides and oxynitrides, this method's mean error, and its root-mean-square error in a change, were: density 1% low and 5% (45 cases); Young's modulus 18% low and 21% (29 cases); index 1% high and 3% (34 cases); dielectric constant κ 3% low and 37% (76 cases); Tauc gap 13% low and 23% (31 cases, and 1 with no value). Over amorphous materials of all sorts, they were 1% high and 2% for 50 bond lengths, and 1% high and 13% for 53 coordination numbers. No formation energy or thermal conductivity was compared.", "properties": {"density": {"bar": "met", "least_change_taken_as_resolved": "12%"}, "Young's modulus": {"bar": "missed, with an error in a change of 21% (23% among films), against a bar of 11% and 64% for predicting no change", "least_change_taken_as_resolved": "26%"}, "refractive index": {"bar": "missed, with an error in a change of 4.1% among films, against a bar of 3.5% and 19% for predicting no change", "least_change_taken_as_resolved": "7%"}, "dielectric constant κ": {"bar": "missed, with an error in a change of 37% (45% among films), against a bar of 15% and 90% for predicting no change", "least_change_taken_as_resolved": "57%"}, "Tauc gap": {"bar": "missed, with an error in a change of 23%, against a bar of 9% and 39% for predicting no change", "least_change_taken_as_resolved": "26%"}, "mean bond length": {"bar": "missed, with an error in a change of 2.7% among films, against a bar of 2% and 22% for predicting no change", "least_change_taken_as_resolved": "4%"}, "mean coordination number": {"bar": "missed, with an error in a change of 13% (15% among films), against a bar of 10% and 69% for predicting no change", "least_change_taken_as_resolved": "17%"}}}, "atoms_in_the_cell": {"Hf": 32, "N": 5, "O": 61, "Sc": 3}, "density_g_per_cm3": 9.209, "youngs_modulus_gpa": 164.763, "mean_coordination": 6.371, "mean_bond_length_angstrom": 2.124, "formation_energy_ev_per_atom": -3.568, "bulk_modulus_gpa": 156.404, "shear_modulus_gpa": 62.202, "failures": [], "structure_from_the_learned_potential": {"cubic_cell_side_angstrom": 10.779, "positions_angstrom": {"Hf": [[0.726, 0.399, 8.754], [1.408, 2.814, 6.108], [1.965, 9.746, 5.47], [8.353, 2.338, 6.117], [2.966, 4.183, 3.61], [4.627, 7.604, 4.367], [3.888, 0.561, 10.088], [5.389, 4.619, 5.617], [4.993, 6.765, 7.991], [10.381, 8.254, 7.121], [1.766, 8.042, 9.451], [9.557, 8.336, 10.552], [10.142, 0.322, 1.37], [3.102, 3.63, 8.981], [7.157, 10.1, 7.928], [5.224, 3.335, 1.244], [7.546, 8.297, 2.75], [2.758, 1.092, 2.792], [5.818, 10.424, 4.539], [2.031, 6.198, 6.508], [7.227, 6.331, 10.643], [2.067, 8.939, 1.857], [6.399, 3.637, 8.479], [10.363, 3.25, 3.412], [4.671, 7.004, 1.242], [0.793, 3.006, 0.341], [8.534, 2.7, 10.548], [1.541, 6.002, 1.155], [4.378, 1.573, 6.337], [7.729, 1.471, 2.908], [7.627, 7.163, 6.091], [6.679, 10.327, 0.436]], "N": [[4.012, 6.201, 5.697], [6.669, 10.311, 2.666], [1.067, 7.843, 5.603], [2.806, 7.589, 0.376], [8.655, 6.946, 9.361]], "O": [[1.065, 1.411, 1.663], [0.946, 7.334, 2.609], [10.293, 1.236, 10.233], [6.143, 2.876, 6.497], [5.46, 10.243, 9.516], [0.539, 9.584, 0.676], [10.699, 9.119, 9.031], [6.438, 8.483, 4.814], [7.211, 1.021, 4.829], [5.308, 1.252, 0.671], [1.634, 2.505, 3.978], [9.635, 5.104, 3.404], [8.934, 9.264, 1.508], [10.169, 3.88, 9.9], [9.462, 6.407, 6.495], [5.645, 0.061, 6.637], [6.982, 5.615, 4.822], [9.75, 2.861, 1.473], [8.245, 6.604, 1.572], [1.405, 5.013, 4.878], [3.83, 8.347, 2.699], [8.385, 3.738, 7.573], [4.086, 1.85, 8.311], [5.872, 5.273, 1.209], [2.466, 0.942, 6.116], [8.185, 0.901, 0.885], [5.929, 6.976, 2.941], [2.421, 10.065, 9.226], [3.554, 3.346, 5.551], [1.698, 10.202, 3.542], [4.335, 0.97, 4.175], [7.08, 1.987, 9.353], [3.419, 2.857, 2.048], [6.6, 5.652, 7.253], [7.179, 3.102, 1.648], [9.628, 0.979, 3.231], [5.289, 6.651, 9.925], [6.343, 8.291, 0.793], [3.906, 9.259, 5.265], [3.068, 7.376, 8.036], [3.319, 5.716, 2.288], [7.576, 4.469, 9.959], [8.208, 3.163, 4.007], [8.053, 9.739, 9.754], [6.218, 8.198, 7.44], [8.516, 8.92, 6.85], [4.537, 4.61, 7.857], [0.32, 6.977, 10.661], [2.07, 4.561, 10.458], [2.191, 1.936, 9.968], [1.869, 4.336, 7.469], [4.827, 3.621, 10.112], [0.565, 10.117, 6.913], [1.073, 4.226, 2.105], [0.659, 6.738, 8.105], [0.66, 2.011, 7.737], [5.1, 4.107, 3.629], [10.272, 2.806, 5.469], [8.819, 7.706, 4.219], [3.167, 10.62, 1.204], [8.381, 0.772, 7.271]], "Sc": [[10.559, 6.677, 4.197], [9.527, 5.298, 8.471], [7.522, 4.989, 2.978]]}}, "structure_relaxed_by_dft": {"cubic_cell_side_angstrom": 10.752, "positions_angstrom": {"Hf": [[0.696, 0.353, 8.762], [1.39, 2.767, 6.104], [1.967, 9.684, 5.487], [8.334, 2.302, 6.121], [2.944, 4.173, 3.605], [4.654, 7.531, 4.325], [3.859, 0.552, 10.077], [5.372, 4.574, 5.615], [4.941, 6.734, 7.917], [10.32, 8.211, 7.163], [1.748, 8.0, 9.433], [9.518, 8.261, 10.635], [10.112, 0.353, 1.386], [3.104, 3.623, 8.972], [7.131, 10.04, 7.934], [5.209, 3.368, 1.256], [7.532, 8.331, 2.712], [2.756, 1.086, 2.812], [5.8, 10.377, 4.553], [1.99, 6.163, 6.481], [7.215, 6.375, 10.479], [2.066, 8.917, 1.875], [6.39, 3.624, 8.466], [10.324, 3.266, 3.415], [4.691, 7.001, 1.196], [0.816, 2.998, 0.357], [8.53, 2.727, 10.539], [1.555, 5.982, 1.169], [4.374, 1.556, 6.349], [7.687, 1.487, 2.931], [7.604, 7.142, 6.074], [6.669, 10.357, 0.434]], "N": [[3.981, 6.154, 5.666], [6.628, 10.306, 2.661], [1.035, 7.799, 5.601], [2.797, 7.563, 0.382], [8.654, 6.982, 9.19]], "O": [[1.077, 1.413, 1.674], [0.964, 7.301, 2.626], [10.266, 1.241, 10.229], [6.14, 2.843, 6.491], [5.452, 10.249, 9.483], [0.521, 9.541, 0.703], [10.672, 9.065, 9.057], [6.441, 8.452, 4.774], [7.215, 0.983, 4.848], [5.275, 1.298, 0.683], [1.623, 2.48, 3.982], [9.526, 5.11, 3.309], [8.906, 9.359, 1.541], [10.174, 3.874, 9.883], [9.447, 6.369, 6.411], [5.624, 0.041, 6.644], [6.907, 5.635, 4.813], [9.747, 2.862, 1.476], [8.371, 6.869, 1.292], [1.359, 4.97, 4.857], [3.851, 8.306, 2.678], [8.369, 3.708, 7.558], [4.096, 1.86, 8.319], [5.959, 5.298, 1.163], [2.465, 0.91, 6.124], [8.156, 0.952, 0.915], [5.993, 6.935, 2.886], [2.417, 10.025, 9.216], [3.564, 3.317, 5.511], [1.704, 10.159, 3.561], [4.327, 0.963, 4.189], [7.063, 1.993, 9.374], [3.404, 2.848, 2.053], [6.576, 5.618, 7.228], [7.161, 3.125, 1.663], [9.601, 1.047, 3.249], [5.251, 6.667, 9.851], [6.284, 8.324, 0.771], [3.902, 9.175, 5.243], [3.029, 7.348, 7.993], [3.368, 5.672, 2.266], [7.606, 4.496, 9.9], [8.129, 3.179, 4.046], [8.036, 9.698, 9.764], [6.178, 8.165, 7.392], [8.485, 8.9, 6.81], [4.527, 4.582, 7.806], [0.321, 6.923, 10.644], [2.085, 4.548, 10.456], [2.188, 1.927, 9.942], [1.865, 4.282, 7.451], [4.821, 3.683, 10.095], [0.564, 10.045, 6.932], [1.087, 4.217, 2.143], [0.645, 6.659, 8.092], [0.624, 1.95, 7.712], [5.142, 4.078, 3.581], [10.232, 2.796, 5.456], [8.781, 7.688, 4.172], [3.16, 10.593, 1.215], [8.355, 0.748, 7.304]], "Sc": [[10.485, 6.648, 4.196], [9.54, 5.283, 8.431], [7.403, 4.954, 2.987]]}}, "run_times": ["melt and quench on the learned potential PET-MAD-S 1.6 (with VASP's single points, to correct its pressure), 6 runs (99 to 101 atoms): 5,706 to 10,586 s each on 4 vCPUs (AMD EPYC).", "r²SCAN+rVV10 relaxation in VASP, 6 runs (99 to 101 atoms): 314 to 1,493 s each on 16 vCPUs (AMD EPYC, Intel Xeon).", "r²SCAN response to a field in VASP, 4 runs (101 atoms): 1,482 to 2,258 s each on 16 vCPUs (AMD EPYC).", "r²SCAN+rVV10 force constants in VASP, 4 runs (101 atoms): 708 to 1,389 s each on 16 vCPUs (AMD EPYC, Intel Xeon).", "r²SCAN+rVV10 elastic constants in VASP, 6 runs (99 to 101 atoms): 970 to 2,225 s each on 16 vCPUs (AMD EPYC, Intel Xeon).", "HSE06 levels in VASP, 4 runs (101 atoms): 230 to 355 s each on 16 vCPUs (AMD EPYC).", "r²SCAN optical spectrum in VASP, 4 runs (101 atoms): 518 to 1,467 s each on 16 vCPUs (AMD EPYC, Intel Xeon)."]}